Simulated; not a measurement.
{"formula": "Mn2GaN", "space_group": "C2/m", "property": "optical response and colour of a metal", "method": {"name": "r²SCAN", "program": "dft", "known_error": "In our tests on 21 metals, its reflectance near 633 nm missed the measured one by 4 percentage points in the median, but by 19 to 28 in copper, TiN and AuAl₂, and in an earlier test by 38 in VN."}, "notes": ["The spectrum is that of independent particles, without local fields or spin–orbit coupling. The free electrons' damping isn't calculated, but taken as 0.1 eV. The transitions between bands are smeared by 0.1 eV, and their lifetimes, which would smooth peaks and dips, are left out.", "A reflectance is a flat surface's at normal incidence, and the colour is that of its mirror reflection in daylight. They and ε are means over polarisations. The film is free-standing and has that mean ε, and the sunlight is AM1.5G. The sphere is far smaller than the wavelength, and a value for a range is a mean over photon energy.", "These are the figures of the magnetic order that is given, and can change much with that order. The plasma energy and colour can be far off if the moments are false.", "The lowest plasmon is taken as the first energy at which ε₁ rises through zero with an ε₂ under 2, or under 5 if that zero is sharp. The strongest peak of energy loss can lie far higher. Over 8 eV ε₁ often grazes zero, so the plasmon can be many eV wide, and another zero could have counted. Its energy hasn't been tested against measurement.", "The remaining notes are on the crystal's structure and ground state.", "r²SCAN can give a metal moments that are too large, or that the real one lacks, and can choose the wrong order.", "r²SCAN's large moments on Mn made several metals' volumes over 5% too large in our tests."], "structure": {"cell": {"a": 5.032, "b": 2.9, "c": 6.801, "beta": 104.99}, "sites": [["Mn", "4i", 0.2333, 0, 0.6734], ["Ga", "2a", 0, 0, 0], ["N", "2d", 0, 0.5, 0.5]], "relaxed_in": "r²SCAN", "starting_structure": "a calculated one from the Alexandria database"}, "values": {"unscreened_plasma_energy_of_free_electrons_eV": 3.71, "least_unscreened_plasma_energy_over_polarisations_eV": 3.06, "polarisation_of_plasmon_and_onset": "in the direction in which the crystal conducts best", "lowest_plasmon_eV": 12.62, "interband_onset_eV": null, "reflectance_percent": {"450 nm": 50, "550 nm": 54, "633 nm": 57, "650 nm": 57}, "permittivity_at_633_nm": {"ε1": -3.4, "ε2": 20}, "interband_ε2": {"0.5 eV": 83, "0.75 eV": 54, "1 eV": 40, "1.25 eV": 31, "1.5 eV": 25, "2 eV": 19, "3 eV": 13, "5 eV": 8.1}, "plasmonic_quality_−ε1/ε2_at_633_nm": 0.17, "colour_CIELAB": {"L*": 79, "a*": 1, "b*": 4, "C*": 4}, "sunlight_absorbed_by_an_opaque_piece_percent": 40, "daylight_through_a_10_nm_film_percent": 25, "width_of_hyperbolic_range_eV": 0.0, "absorption_of_a_small_sphere_in_water_um2_per_um3": {"400 to 700 nm": 16, "700 to 1350 nm": 5.0}, "mean_interband_ε2_from_800_to_2500_nm": 44}, "ground_state": {"method": "r²SCAN", "program": "dft", "energy_above_hull_meV_per_atom": 37, "magnetic_order": "antiferromagnetic"}, "notes_on_the_results": {"notes": ["The free electrons' plasma energy is 3.71 eV (4.1 along b, 3.9 nearly perpendicular to the bc plane and 3.1 at 6° from c). The plasmon is given for light polarised in the direction in which the crystal conducts best. With the transitions between bands, the lowest plasmon lies at 12.62 eV, where that polarisation's ε₁ rises through zero and ε₂, with the free electrons' part, is 1.2.", "For light polarised in the direction in which the crystal conducts best, the ε₂ of the transitions between bands is already over 1 at 0.3 eV, the lowest energy that is looked at, so no onset is given. A clear window, in which it stays under 1 just above the plasmon, is looked for only where the plasmon lies under 5 eV.", "At 633 nm, by axis, ε is −5.8 + 19i along b, −5.5 + 22i at 8° from a and 1.2 + 17i nearly perpendicular to the ab plane. Depending on the polarisation, the reflectance runs from 50 to 60%, a contrast of 10 points.", "The absorption of a small sphere of it in water has no strong, clear peak between 0.5 and 5 eV, but rises to 64 μm² per μm³ by 5 eV. The sphere's plasmon needs ε₁ near −3.5 and a small ε₂.", "From 1.77 eV to 3.21 eV, ε₁ is negative for one polarisation and positive for another, and that is the widest of several such stretches. But to count as hyperbolic it has to be larger in size than ε₂ in both, and no such range is 0.05 eV wide. Within that stretch it comes nearest at 2.76 eV, where ε is −3.7 + 14i at 8° from a and 3.5 + 15i nearly perpendicular to the ab plane.", "The remaining notes are on the crystal's structure and ground state.", "The crystal's structure is within 0.1 Å of space group R-3m.", "The crystal's relaxation began in space group R3m with 4 atoms in the primitive cell, and didn't keep that symmetry."]}, "run_times": {"this_property": ["r²SCAN single point with independent-particle optics (8 atoms, 880 k-points, 440-point k-mesh for the optics, 101 bands, k·p interpolation between the k-points, spin-polarised): 79 s on 16 vCPUs (Intel Xeon)."]}}